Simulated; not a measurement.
{"formula": "W3Cr", "space_group": "Fm-3m", "property": "Bader charges", "method": {"name": "r²SCAN, with Bader's analysis of the density", "program": "our DFT code", "known_error": "In our tests on over 100 crystals, our DFT code's and VASP's mean charges of an element differed by 0.01 e in the median, and by about 0.3 e at most, in perchlorates, where our DFT code's match a calculation with all the electrons."}, "notes": ["Sites are numbered by element in the order of the structure's list, and are given only where an element's atoms differ by 0.05 e or more.", "A Bader charge is not an oxidation state: in a salt it's usually smaller, and in an alloy it also counts how the atoms share the space.", "Our own script averages the atoms' charges, and gives any maximum of the density on a bond between two like atoms of a non-metal or metalloid to those atoms.", "Electrons between the atoms, as in an electride, count as an atom's unless the density has a maximum there.", "The values leave out spin–orbit coupling.", "The remaining notes are on the crystal's structure and ground state.", "r²SCAN puts the magnetic metals Cr, Fe and Co too low in energy beside many of their compounds, so one that has been made can seem unstable, most of all where that element is among its competing phases."], "caution": "The crystal's structure or ground state is in some doubt; see the notes after the results.", "values": {"mean_charges_e": {"W": -0.14, "Cr": 0.43}, "charges_of_unlike_sites_e": {"W1": -0.26, "W2": -0.09}, "mean_basin_volumes_Å3": {"W": 16.3, "Cr": 10.8}}, "structure": {"cell": {"a": 6.199}, "sites": [["W", "4a", 0, 0, 0], ["W", "8c", 0.25, 0.25, 0.25], ["Cr", "4b", 0.5, 0.5, 0.5]], "relaxed_in": "r²SCAN", "starting_structure": "a calculated one from the Alexandria database"}, "ground_state": {"method": "r²SCAN", "program": "our DFT code", "energy_above_hull_meV_per_atom": 123, "magnetic_order": "ferromagnetic"}, "notes_on_the_results": {"notes": ["The remaining notes are on the crystal's structure and ground state.", "DFT often gives a metal weak moments that the real one lacks, so this one's may not be real."]}, "run_times": {"this_property": ["Our DFT code, r²SCAN single point with Bader charges (4 atoms, 15×15×15 k-mesh, spin-polarised): 40 s on 4 vCPUs (AMD EPYC)."]}}